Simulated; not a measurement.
{"material": "amorphous C₅₅B₄₀H₅ at 2.944 g/cm³", "nominal_atomic_percent": {"B": 40.0, "C": 55.0, "H": 5.0}, "how_its_cells_were_made": "Learned potentials (NEPs) cooled 6 melts of about 103 atoms (starting temperature 4000 K) at 8.8 to 560 K/ps, at the stated density. Of several coolings of each, the amorphous one of lowest energy was annealed by the learned potential PET-MAD. The amorphous ones were 6 from NEP89. VASP, in r²SCAN+rVV10 without spin, then relaxed each glass's atoms at 0 K. Springs hindered gas molecules from forming while it was hot. The density is an input. So fast a quench leaves far more dangling bonds than a real film has, and the composition may really crystallise or unmix.", "cell": "Number 4 of 6. One cell's values scatter about the glass's.", "atoms_in_the_cell": {"B": 41, "C": 56, "H": 5}, "structure": {"method": "A learned potential's quench, last relaxed in r²SCAN+rVV10 by our DFT code.", "cubic_cell_side_angstrom": 8.583, "positions_angstrom": {"B": [[6.43, 3.55, 0.62], [8.42, 6.19, 0.35], [2.1, 2.93, 0.33], [7.25, 2.36, 8.4], [2.04, 4.71, 0.02], [5.42, 4.58, 1.43], [5.26, 2.99, 1.71], [7.93, 2.45, 2.9], [5.57, 2.47, 4.35], [3.12, 5.25, 7.21], [2.15, 1.91, 2.89], [8.28, 7.57, 1.72], [7.38, 6.08, 1.5], [5.43, 1.74, 2.82], [3.64, 6.78, 0.72], [3.68, 7.51, 5.03], [3.84, 6.72, 7.61], [2.54, 7.81, 8.25], [5.04, 7.23, 1.52], [0.48, 1.79, 1.91], [7.99, 3.42, 1.52], [7.13, 5.57, 4.67], [6.81, 6.21, 8.38], [5.51, 5.14, 4.38], [7.06, 1.15, 2.32], [5.74, 5.79, 6.0], [0.72, 4.03, 0.74], [3.29, 3.79, 8.02], [0.77, 7.92, 4.11], [1.73, 3.17, 4.07], [4.12, 5.91, 4.72], [4.19, 1.51, 1.45], [3.74, 3.96, 1.82], [2.48, 8.03, 3.93], [0.74, 7.4, 8.09], [0.69, 1.85, 3.6], [2.85, 6.58, 2.2], [1.9, 6.37, 7.43], [1.89, 5.36, 5.14], [5.39, 2.31, 0.14], [4.28, 5.31, 8.47]], "C": [[5.75, 8.23, 0.55], [7.7, 0.92, 0.1], [7.84, 4.28, 5.15], [0.65, 2.15, 6.79], [7.41, 3.98, 6.56], [2.56, 0.68, 7.58], [1.44, 4.71, 3.86], [3.13, 1.32, 5.29], [1.31, 6.54, 5.93], [3.29, 5.02, 5.7], [5.95, 4.42, 6.83], [6.78, 1.73, 3.72], [0.74, 0.8, 6.08], [8.53, 4.99, 1.69], [7.28, 6.86, 5.42], [3.65, 6.97, 3.54], [2.16, 0.47, 6.12], [2.25, 7.71, 5.52], [4.27, 2.73, 7.68], [6.9, 1.44, 6.26], [4.77, 7.87, 2.95], [5.17, 7.16, 6.82], [4.86, 0.83, 0.19], [3.9, 3.7, 5.44], [7.25, 0.79, 4.88], [4.74, 3.77, 4.22], [5.87, 4.89, 8.31], [4.32, 0.7, 2.96], [1.4, 3.1, 5.89], [7.74, 2.56, 6.93], [4.96, 3.26, 6.48], [1.49, 1.72, 8.1], [0.63, 5.53, 2.91], [4.97, 8.16, 5.7], [0.94, 8.16, 0.9], [3.99, 1.19, 7.53], [7.04, 0.16, 1.19], [0.01, 8.26, 6.89], [0.58, 1.01, 0.55], [7.27, 0.2, 7.35], [4.46, 0.99, 6.06], [8.52, 7.13, 5.99], [2.34, 7.82, 1.35], [0.34, 6.89, 3.08], [0.7, 4.09, 5.13], [5.93, 5.91, 1.97], [6.12, 6.09, 3.4], [0.19, 0.69, 4.67], [6.38, 8.05, 4.96], [6.28, 7.6, 7.82], [2.73, 2.78, 5.32], [5.54, 2.02, 5.85], [6.06, 7.55, 3.6], [3.05, 5.26, 1.24], [2.94, 2.59, 1.67], [3.05, 0.89, 3.74]], "H": [[2.84, 0.12, 1.7], [7.48, 3.48, 4.51], [8.04, 4.63, 7.19], [4.01, 3.87, 3.39], [6.86, 7.92, 2.99]]}}, "density": {"method": "It's an input.", "g_per_cm3": 2.94}, "pressure": {"method": "The static pressure at that density, in r²SCAN+rVV10 by our DFT code.", "known_error": "It was within 1.5 GPa of VASP's in 19 films. It depends on the quench, and isn't a prediction of a deposited film's stress.", "caution": "Some of these results are doubtful; see the notes after them.", "gpa": 19.8, "notes_on_the_results": {"caution": ["At this density the quenched network is strongly compressed, so the values below aren't those of a film that is free of stress."]}}, "thermal_conductivity": {"method": "Calculated by the harmonic theory of Allen and Feldman, in r²SCAN+rVV10 without spin, by our plane-wave PAW DFT code. That relaxed the cell's atoms again at its volume, to 0.003 eV/Å, and found its force constants by perturbation theory, at 500 eV and the k-point (¼, ¼, ¼). They were interpolated to 4×4×4 wavevectors. The long-ranged forces of the Born charges are left out in this cell, and the levels there are smeared by 0.05 eV. A mode's diffusivity sums its couplings to the others by the heat flux, and we gave that sum's delta function a Gaussian's standard deviation of 2.7 meV, which is four spacings of the lower half of the modes. The modes have Bose–Einstein statistics, and the structure is frozen at every temperature. Anharmonicity, the long free paths of sound waves, any electrons' heat and a film's interfaces are left out.", "known_error": "It failed its check, and can read far too low. For 17 films of silicon nitride, silicon and carbon at room temperature, it gave a median 0.7 of the measured value, and 0.4 to 1.0 for eight in ten. It told them apart no better than one constant does. Hydrogenated silicon came out at a third of the measured value, and a bulk diamond-like carbon at under a tenth. Three carbon films read 0.8 to 1.5 at room temperature, and 0.4 to 0.9 at 100 K.", "cautions": ["Some of these results are doubtful; see the notes after them."], "at_300_k_w_per_m_k": 1.96, "along_x_y_and_z_at_300_k_w_per_m_k": [2.06, 2.06, 1.76], "by_temperature_w_per_m_k": {"100 K": 0.437, "150 K": 0.848, "200 K": 1.27, "250 K": 1.64, "300 K": 1.96, "400 K": 2.43, "500 K": 2.73, "600 K": 2.94}, "notes_on_the_results": {"cautions": ["In this cell, halving or doubling the Gaussian changes the value at 300 K by 11%.", "In this cell, halving or doubling the Gaussian changes the value at 100 K by 37%.", "Its response to a field was very uneven, or off by over 10% by the program's estimate, so it was run again without the field."]}}, "run_times": ["r²SCAN+rVV10 relaxation, perturbation theory with a field and Allen–Feldman sums in our DFT code (102 atoms): 320 s on 16 vCPUs (AMD EPYC).", "r²SCAN+rVV10 relaxation, perturbation theory and Allen–Feldman sums in our DFT code (102 atoms): 257 s on 16 vCPUs (AMD EPYC)."]}